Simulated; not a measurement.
{"formula": "CaGeF6", "space_group": "R-3", "property": "band gap", "method": {"name": "HSE06, without phonons or spin–orbit coupling, but for the values that name the coupling", "program": "dft"}, "notes": ["Coordinates of k are in the reciprocal axes of the conventional cell."], "values": {"band_gap_eV": 8.99, "gap_type": "indirect", "valence_top_at": "zone-boundary point k = (0.5, 0, 0.5)", "conduction_bottom_at": "Γ", "least_direct_gap_eV": 9.03, "least_direct_gap_at": "Γ", "band_gap_with_spin_orbit_eV": 8.99}, "structure": {"cell": {"a": 5.293, "c": 14.172}, "sites": [["Ca", "3a", 0, 0, 0], ["Ge", "3b", 0, 0, 0.5], ["F", "18f", 0.0433, 0.4044, 0.2402]], "relaxed_in": "r²SCAN", "starting_structure": "a calculated one, made by putting other elements into a structure from the Materials Project or the Crystallography Open Database and relaxing it with the learned potential PET-OMat"}, "ground_state": {"method": "r²SCAN", "program": "dft", "energy_above_hull_meV_per_atom": 0, "band_gap_eV": 7.48, "magnetic_order": "none"}, "notes_on_the_results": {"notes": ["Spin–orbit coupling doesn't change the gap in r²SCAN on this structure, and so is taken not to change HSE06's."], "on_the_method": {"known_error": "In our tests on 19 halides to which it gave over 6 eV, HSE06 was 2 eV narrower than the measured gap on average."}}, "run_times": {"this_property": ["HSE06 single point (8 atoms, 4×4×4 k-mesh): 8 s on 16 vCPUs (AMD EPYC).", "r²SCAN+SOC single point with band energies (8 atoms, 98 k-points, with a search for the band edges over many further k-points): 8 s on 16 vCPUs (AMD EPYC).", "Together these used 4.3 vCPU-minutes.", "Of these, the runs added for a study of the band edges with spin–orbit coupling (methods run: r²SCAN+SOC) used 2.1 vCPU-minutes.", "A calculation may also rest on runs that weren't added for it."]}}